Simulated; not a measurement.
{"formula": "C6H6N4", "space_group": "P2_1/c", "property": "Bader charges", "method": {"name": "r²SCAN+rVV10, with Bader's analysis of the density", "program": "our DFT code", "known_error": "In our tests on over 100 crystals, our DFT code's and VASP's mean charges of an element differed by 0.01 e in the median, and by about 0.3 e at most, in perchlorates, where our DFT code's match a calculation with all the electrons."}, "notes": ["Sites are numbered by element in the order of the structure's list, and are given only where an element's atoms differ by 0.05 e or more.", "A Bader charge is not an oxidation state: in a salt it's usually smaller, and in an alloy it also counts how the atoms share the space.", "Our own script averages the atoms' charges, and gives any maximum of the density on a bond between two like atoms of a non-metal or metalloid to those atoms.", "The remaining notes are on the crystal's structure and ground state.", "In a crystal of molecules, the gap in r²SCAN+rVV10 was typically 35 to 45% narrower than by G₀W₀ in our tests."], "structure": {"cell": {"a": 4.806, "b": 9.78, "c": 6.839, "beta": 110.82}, "sites": [["C", "4e", 0.0625, 0.0628, 0.0525], ["C", "4e", 0.0843, 0.2241, 0.6352], ["C", "4e", 0.3467, 0.0879, 0.1903], ["H", "4e", 0.0258, 0.1188, 0.6487], ["H", "4e", 0.4549, 0.7277, 0.6557], ["H", "4e", 0.4605, 0.5232, 0.2489], ["N", "4e", 0.0999, 0.6823, 0.4798], ["N", "4e", 0.3557, 0.2236, 0.2405]], "relaxed_in": "r²SCAN+rVV10", "starting_structure": "a measured one from the Crystallography Open Database"}, "values": {"mean_charges_e": {"C": 0.64, "H": 0.24, "N": -1.33}, "charges_of_unlike_sites_e": {"C1": 0.45, "C2": 1.09, "C3": 0.39, "H1": 0.09, "H2": 0.54, "H3": 0.09, "N1": -1.28, "N2": -1.37}, "mean_basin_volumes_Å3": {"C": 9.6, "H": 5.5, "N": 14.6}}, "ground_state": {"method": "r²SCAN+rVV10", "program": "our DFT code", "energy_above_hull_meV_per_atom": 161, "magnetic_order": "none"}, "notes_on_the_results": {"notes": ["The remaining notes are on the crystal's structure and ground state.", "Its volume ends 7% smaller than in the measured structure from which it began. The calculation leaves out thermal and zero-point expansion."]}, "run_times": {"this_property": ["Our DFT code, r²SCAN+rVV10 single point with Bader charges (32 atoms, 144 k-points): 15 s on 16 vCPUs (AMD EPYC)."]}}